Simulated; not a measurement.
{"layers_of": "(CH3)3CN", "formula": "C4H9N", "series": "Only the coverage changes.", "face": "Mo₃Si(110)", "about": "Part of a network of reactions for the thermal atomic layer deposition of Mo3Si on itself. The slab was cut from the crystal at rev-vdW-DF2's lattice (a = 4.891 Å), and is 6.7 Å thick, with its lowest 44% of atoms held and Si outermost. In rev-vdW-DF2 it had the lowest surface energy of 15 endings of 5 low-index faces that aren't polar, each in its smallest cell, at chemical potentials midway between those of the film's equilibria with its two neighbouring solids. In rev-vdW-DF2's tests of this slab with Cl, CO and an adatom, a finer k-mesh than the energies' moved an energy of adsorption by up to 0.008 eV (0.5%), a wider cell (where the site was the same) by 0.005 eV (0.3%), and more held layers by 0.05 eV (3.1%), where the percentages are of those energies' mean size.", "method": "Plane-wave PAW DFT in our DFT code. rev-vdW-DF2 made the structures and vibrations, from starts that learned potentials proposed, and r²SCAN+rVV10, optB88-vdW and RPBE are single points on those structures. optB88-vdW is close kin to rev-vdW-DF2, so their agreement shows little. RPBE has no dispersion, so it binds large fragments too weakly, to the slab and to each other. A star marks what is adsorbed. Energies are electronic, with no zero-point energy unless they say so. PET-MAD ran with D3 dispersion. The slab is Mo48Si24, with its lowest 32 atoms held, in a cell of 1.35 nm² by 25 Å, with a dipole correction. Its k-mesh is 2×2 shifted for structures and 3×3 shifted for energies, which are extrapolated from a Gaussian smearing of 0.2 eV. Each energy had a search for lower electronic states. rev-vdW-DF2's also tested for a magnet, and the other methods have spin only where it found one. Each layer is the lowest that was found with every copy whole and touching the slab, and with no atom of the slab over about 1.8 Å from its site. It has to repeat with the cell, so an order that doesn't fit is missed. Copies may not come within bonding distance, of about 1.25 single bonds, except by metal, Si or B atoms, or as bare P. Nothing here tests a layer against breaking up, or against a compound of the film. The cell holds only a few copies, and some counts can't pack evenly in it. So where the binding jumps, and by how much, depends on the cell as well as on the ligand. ", "known_errors": ["Against 9 binding energies of H, O and small molecules on Ru, Rh and Ir, derived from measurements, the mean absolute error was 0.33 eV (29% of the mean size) in rev-vdW-DF2, 0.49 (43%) in r²SCAN+rVV10, 0.33 (29%) in optB88-vdW and 0.29 (25%) in RPBE. In rev-vdW-DF2, all of them were too strong. RPBE's error is mostly that of NH₃ and two alkanes, which it binds too weakly or not at all. In rev-vdW-DF2, 7 differences between them of over 0.2 eV (0.61 on average) were 25% off, and 100% had the right sign. So rev-vdW-DF2 missed our pass mark (0.2 eV and 25%, with differences under 50% off and 85% right in sign). Trends between faces are barely tested. No measured case had a halogen, a precursor or a large ligand, or was on Mo or a compound.", "Against the 7 densest layers seen in vacuum on Ru and Rh, the mean absolute error was 0.10 of a layer (17% of the mean size) in rev-vdW-DF2, 0.14 (23%) in r²SCAN+rVV10, 0.10 (17%) in optB88-vdW and 0.08 (14%) in RPBE. Ours end where one more molecule binds by under 30 kT, partly at assumed temperatures, and Cl's and Br's were 56% and 31% too dense in rev-vdW-DF2, though slow sticking may limit the measured ones. Against 2 measured falls of binding with coverage on Ru, the mean absolute error was 0.18 eV (41% of the mean size) in rev-vdW-DF2, 0.15 (34%) in r²SCAN+rVV10, 0.18 (40%) in optB88-vdW and 0.07 (16%) in RPBE. So rev-vdW-DF2 met our pass mark (20% in the layers, and 0.2 eV and 50% in the falls). No measured case was of a large ligand, or on Mo or a compound.", "For 42 random fragments and faces, a search twice as long from another seed differed by 0.010 eV a copy on average over 216 counts (4% of their mean change with coverage), and 0.24 at worst, where no atom of the slab had moved by over 0.8 Å. Where one had, it was 0.037 eV a copy on average over 69 counts (11% of their mean change with coverage), and 0.23 at worst.", "In 54 random cases with no spin in the narrower cells, VASP's r²SCAN+rVV10 gave the changes in a copy's mean energy with coverage within 0.011 eV of this program's on average (2.4% of their mean size), and 0.05 eV at worst."], "search": "At each count the learned potential PET-MAD began 48 to 96 relaxations, of ordered and random arrangements and of changes to the lowest. Another learned potential also ranked the lowest, with short anneals. DFT relaxed up to 5 of each count, and a lower one may exist.", "reaction": "4 CH4(g) + NH3(g) → (CH3)3CN* + 5 H2(g)", "how_to_read": "A further copy's energy is the mean for those added since the row before. Structures have z from the clean slab's highest atom, and leave out H. Distances between copies leave out H.", "clean_face_in_rev-vdW-DF2": {"sides_Å": [[11.98, 0.0], [-3.99, 11.3]], "repeats_of_its_smallest_cell": 4, "work_function_eV": 4.7, "highest_atoms_Å": "Mo 9.42 0.62 -2.37; Mo 5.43 3.44 -2.37; Mo -2.56 9.09 -2.37; Mo 1.44 6.27 -2.37; Mo 6.55 0.79 -2.37; Mo 2.56 3.61 -2.37; Mo 6.55 9.26 -2.37; Mo -1.44 6.44 -2.37; Mo 3.99 7.77 -1.53; Mo 0.00 10.59 -1.53; Mo 7.99 4.94 -1.53; Mo 0.00 2.12 -1.53; Mo 2.00 9.18 -1.52; Mo 2.00 0.71 -1.53; Mo 5.99 6.35 -1.53; Mo 9.98 3.53 -1.53; Mo 4.45 10.52 -0.58; Mo 4.45 2.05 -0.58; Mo 8.44 7.70 -0.58; Mo 0.45 4.88 -0.58; Mo 7.53 2.18 -0.58; Mo 3.54 5.01 -0.58; Mo 7.53 10.66 -0.58; Mo -0.45 7.83 -0.58; Si 6.04 0.06 0.00; Si 2.04 2.89 0.00; Si 6.04 8.54 0.00; Si -1.95 5.71 0.00; Si 1.95 7.00 0.00; Si -2.04 9.82 0.00; Si 5.94 4.17 0.00; Si 9.94 1.35 0.00"}, "layers": [{"copies": 1, "per_nm²": 0.7, "each_further_copy_eV": {"rev-vdW-DF2": 1.81, "r²SCAN+rVV10": 2.23, "optB88-vdW": 1.71, "RPBE": 3.6, "range": "1.89 eV, 81% of their mean size (0.52 eV without RPBE)", "signs": "agree"}, "in_rev-vdW-DF2": {"copies_by_their_bonds": {"N to 2 Mo and 1 Si": 1}, "bonds_to_the_slab_Å": {"N–Mo": "2.17 to 2.27", "N–Si": "1.77"}, "mean_bader_charge_e": -1.17, "work_function_eV": 4.28, "largest_move_of_a_slab_atom_Å": 0.17, "structure_Å": "C 0.65 3.35 2.90; C 1.86 4.19 2.47; C 3.15 3.57 3.02; C 1.71 5.62 3.00; N 1.92 4.19 0.97"}}, {"copies": 2, "per_nm²": 1.5, "each_further_copy_eV": {"rev-vdW-DF2": 1.78, "r²SCAN+rVV10": 2.2, "optB88-vdW": 1.66, "RPBE": 3.63, "range": "1.97 eV, 85% of their mean size (0.54 eV without RPBE)", "signs": "agree"}, "mean_of_all_copies_eV": {"rev-vdW-DF2": 1.8, "r²SCAN+rVV10": 2.21, "optB88-vdW": 1.68, "RPBE": 3.61}, "in_rev-vdW-DF2": {"copies_by_their_bonds": {"N to 2 Mo and 1 Si": 2}, "bonds_to_the_slab_Å": {"N–Mo": "2.17 to 2.28", "N–Si": "1.77"}, "to_the_nearest_other_copy_Å": "4.47", "mean_bader_charge_e": -1.19, "work_function_eV": 3.97, "largest_move_of_a_slab_atom_Å": 0.18, "structure_Å": "C -0.62 9.35 2.89; C -1.85 8.53 2.47; C -3.13 9.17 3.03; C -1.72 7.10 3.00; N -1.92 8.53 0.98; C 7.36 3.71 2.89; C 6.14 2.88 2.47; C 4.86 3.52 3.03; C 6.27 1.46 3.00; N 6.07 2.88 0.98"}}, {"copies": 3, "per_nm²": 2.2, "each_further_copy_eV": {"rev-vdW-DF2": 1.82, "r²SCAN+rVV10": 2.23, "optB88-vdW": 1.67, "RPBE": 3.8, "range": "2.13 eV, 89% of their mean size (0.56 eV without RPBE)", "signs": "agree"}, "mean_of_all_copies_eV": {"rev-vdW-DF2": 1.8, "r²SCAN+rVV10": 2.22, "optB88-vdW": 1.68, "RPBE": 3.67}, "in_rev-vdW-DF2": {"copies_by_their_bonds": {"N to 2 Mo and 1 Si": 3}, "bonds_to_the_slab_Å": {"N–Mo": "2.17 to 2.29", "N–Si": "1.77"}, "to_the_nearest_other_copy_Å": "3.87 to 3.95", "mean_bader_charge_e": -1.19, "work_function_eV": 3.73, "largest_move_of_a_slab_atom_Å": 0.16, "structure_Å": "C -0.85 6.20 3.00; C -2.02 7.04 2.48; C -1.89 8.47 3.01; C -3.35 6.43 2.96; N -2.03 7.04 0.99; C 5.75 3.04 3.03; C 4.63 3.91 2.47; C 3.28 3.41 2.99; C 4.83 5.37 2.90; N 4.66 3.86 0.98; C 4.92 12.10 3.02; C 6.13 11.33 2.48; C 6.11 9.90 3.03; C 7.43 12.03 2.91; N 6.08 11.31 0.99"}}, {"copies": 4, "per_nm²": 3.0, "each_further_copy_eV": {"rev-vdW-DF2": 2.39, "r²SCAN+rVV10": 2.75, "optB88-vdW": 2.23, "RPBE": 5.03, "range": "2.80 eV, 90% of their mean size (0.52 eV without RPBE)", "signs": "agree"}, "mean_of_all_copies_eV": {"rev-vdW-DF2": 1.95, "r²SCAN+rVV10": 2.35, "optB88-vdW": 1.82, "RPBE": 4.01}, "in_rev-vdW-DF2": {"copies_by_their_bonds": {"N to 2 Mo and 1 Si": 4}, "bonds_to_the_slab_Å": {"N–Mo": "2.16 to 2.29", "N–Si": "1.76 to 1.78"}, "to_the_nearest_other_copy_Å": "3.68", "mean_bader_charge_e": -1.22, "work_function_eV": 3.54, "largest_move_of_a_slab_atom_Å": 0.23, "structure_Å": "C 4.63 4.60 2.90; C 5.32 5.75 2.14; C 4.61 7.05 2.53; C 6.79 5.84 2.57; N 5.25 5.44 0.67; C 0.62 1.40 2.53; C 1.33 0.10 2.14; C 2.79 0.19 2.57; C 0.63 -1.04 2.90; N 1.26 -0.21 0.67; C -1.46 7.02 3.07; C -0.66 5.86 2.46; C 0.78 5.92 2.99; C -1.29 4.52 2.86; N -0.68 5.96 0.97; C 6.53 1.37 3.07; C 7.33 0.21 2.46; C 8.76 0.27 2.99; C 6.69 -1.13 2.86; N 7.30 0.31 0.97"}}, {"copies": 5, "per_nm²": 3.7, "each_further_copy_eV": {"rev-vdW-DF2": 4.32, "r²SCAN+rVV10": 4.74, "optB88-vdW": 4.07, "RPBE": 6.75, "range": "2.68 eV, 54% of their mean size (0.67 eV without RPBE)", "signs": "agree"}, "mean_of_all_copies_eV": {"rev-vdW-DF2": 2.42, "r²SCAN+rVV10": 2.83, "optB88-vdW": 2.27, "RPBE": 4.56}, "in_rev-vdW-DF2": {"copies_by_their_bonds": {"N to 2 Mo and 1 Si": 4, "N to 1 Mo": 1}, "bonds_to_the_slab_Å": {"N–Mo": "1.77 to 2.37", "N–Si": "1.77 to 1.78"}, "to_the_nearest_other_copy_Å": "3.07 to 3.49", "mean_bader_charge_e": -1.08, "work_function_eV": 3.38, "largest_move_of_a_slab_atom_Å": 0.75, "structure_Å": "C 9.32 0.41 3.33; C 10.44 -0.13 2.44; C 11.69 0.71 2.62; C 10.69 -1.57 2.86; N 10.09 -0.03 0.99; C 1.05 3.26 3.69; C -0.08 4.24 3.29; C -1.52 3.66 3.37; C -0.04 5.35 4.36; N 0.14 4.61 1.90; C -1.89 9.79 3.15; C -1.64 8.45 2.46; C -2.58 7.38 3.01; C -0.18 8.11 2.74; N -1.83 8.55 0.98; C 2.95 6.00 2.86; C 3.81 6.96 2.04; C 5.25 6.61 2.39; C 3.46 8.39 2.45; N 3.43 6.78 0.59; C 6.63 2.63 2.94; C 5.62 1.58 2.45; C 4.22 2.05 2.84; C 5.85 0.21 3.12; N 5.74 1.42 0.97"}}, {"copies": 6, "per_nm²": 4.4, "mean_of_all_copies_eV": {"rev-vdW-DF2": 3.0, "r²SCAN+rVV10": 3.38, "optB88-vdW": 2.84, "RPBE": 5.3}, "in_rev-vdW-DF2": {"copies_by_their_bonds": {"N to 2 Mo and 1 Si": 5, "N to 1 Mo": 1}, "bonds_to_the_slab_Å": {"N–Mo": "1.78 to 2.36", "N–Si": "1.75 to 1.78"}, "to_the_nearest_other_copy_Å": "2.85 to 3.09", "mean_bader_charge_e": -1.12, "work_function_eV": 3.26, "largest_move_of_a_slab_atom_Å": 1.21, "structure_Å": "C 9.25 0.54 3.17; C 10.48 0.17 2.36; C 11.55 1.24 2.45; C 11.07 -1.11 2.92; N 10.14 0.04 0.92; C 7.20 5.85 2.53; C 8.51 5.33 1.99; C 8.67 3.83 2.11; C 9.61 5.93 2.84; N 8.72 5.78 0.58; C 1.67 3.26 4.12; C 0.54 4.25 3.84; C -0.79 3.71 4.45; C 0.86 5.53 4.64; N 0.48 4.48 2.37; C -1.46 10.55 2.64; C -1.62 9.04 2.58; C -2.52 8.64 3.80; C -0.25 8.44 2.80; N -1.99 8.64 1.13; C 3.85 5.64 2.69; C 3.68 7.03 2.07; C 4.84 7.94 2.41; C 2.50 7.72 2.73; N 3.40 6.89 0.59; C 6.27 2.41 3.35; C 5.47 1.42 2.50; C 4.04 1.89 2.68; C 5.70 0.02 3.08; N 5.80 1.39 1.02"}}, {"copies": 7, "per_nm²": 5.2, "mean_of_all_copies_eV": {"rev-vdW-DF2": 3.72, "r²SCAN+rVV10": 4.11, "optB88-vdW": 3.55, "RPBE": 6.11}, "in_rev-vdW-DF2": {"copies_by_their_bonds": {"N to 2 Mo and 1 Si": 3, "N to 1 Mo": 2, "N to 1 Mo and 1 Si": 1, "H to 1 Mo; N to 2 Mo and 1 Si": 1}, "bonds_to_the_slab_Å": {"H–Mo": "2.08", "N–Mo": "1.79 to 2.38", "N–Si": "1.73 to 1.78"}, "to_the_nearest_other_copy_Å": "2.76 to 3.03", "mean_bader_charge_e": -1.06, "work_function_eV": 3.25, "largest_move_of_a_slab_atom_Å": 1.15, "structure_Å": "C -0.43 8.29 2.54; C -0.24 9.69 1.99; C -1.17 10.63 2.70; C 1.21 9.99 2.21; N -0.57 9.68 0.53; C 5.66 0.80 4.34; C 4.85 2.00 3.79; C 5.60 3.33 4.15; C 3.56 1.97 4.67; N 4.62 1.93 2.30; C 9.60 0.02 3.91; C 10.74 -0.21 2.88; C 11.94 0.46 3.57; C 11.06 -1.68 2.91; N 10.61 0.16 1.41; C 7.45 6.53 4.50; C 8.72 7.09 3.80; C 9.88 6.08 3.97; C 9.13 8.29 4.70; N 8.51 7.34 2.33; C 3.02 7.62 3.32; C 3.88 7.68 2.02; C 4.03 9.20 1.78; C 5.20 7.04 2.43; N 3.36 7.01 0.76; C 8.11 4.31 2.24; C 8.83 3.02 1.97; C 10.15 3.07 2.69; C 7.91 1.94 2.50; N 9.12 2.69 0.54; C 3.10 4.56 2.91; C 1.74 4.27 2.34; C 0.78 5.33 2.80; C 1.27 2.90 2.74; N 1.87 4.27 0.87"}}, {"copies": 8, "per_nm²": 5.9, "mean_of_all_copies_eV": {"rev-vdW-DF2": 4.46, "r²SCAN+rVV10": 4.89, "optB88-vdW": 4.25, "RPBE": 6.85}, "in_rev-vdW-DF2": {"copies_by_their_bonds": {"N to 1 Mo": 4, "N to 2 Mo and 1 Si": 4}, "bonds_to_the_slab_Å": {"N–Mo": "1.79 to 2.18", "N–Si": "1.77"}, "to_the_nearest_other_copy_Å": "2.82 to 2.86", "mean_bader_charge_e": -0.93, "work_function_eV": 3.16, "largest_move_of_a_slab_atom_Å": 1.38, "structure_Å": "C 9.24 7.25 4.53; C 8.09 8.10 3.95; C 6.82 7.48 4.58; C 8.33 9.50 4.55; N 8.05 8.11 2.45; C 5.24 1.60 4.53; C 4.10 2.45 3.95; C 2.83 1.83 4.58; C 4.34 3.86 4.55; N 4.06 2.46 2.45; C 1.33 4.50 4.55; C 0.15 5.34 4.01; C -1.11 4.67 4.59; C 0.36 6.71 4.70; N 0.11 5.39 2.51; C 5.32 10.15 4.55; C 4.15 10.99 4.01; C 2.88 10.32 4.59; C 4.35 12.36 4.70; N 4.10 11.04 2.51; C 2.90 6.17 2.76; C 3.94 6.84 1.90; C 4.24 8.19 2.49; C 5.19 6.03 2.07; N 3.45 6.89 0.50; C 10.89 0.52 2.76; C 11.92 1.19 1.90; C 12.22 2.54 2.49; C 13.17 0.38 2.07; N 11.43 1.25 0.50; C 6.91 3.21 2.72; C 7.92 3.97 1.91; C 8.17 5.30 2.57; C 9.21 3.22 2.05; N 7.44 4.06 0.51; C -1.08 8.86 2.72; C -0.07 9.62 1.91; C 0.18 10.94 2.57; C 1.22 8.87 2.05; N -0.55 9.71 0.51"}}], "denser_layers": "The search stopped once further copies bound over 3.5 eV more weakly than a lone one on PET-MAD. Beyond 5 in the cell further copies bind over 3.5 eV more weakly than a lone one in rev-vdW-DF2, so those rows are forced packings. A real layer may saturate well before that, or take up more by rebuilding the face further.", "whether_the_methods_agree_on_further_copies": {"margin_eV": 0.05, "on_each_member's_sign": {"agree": 5, "disagree": 0}, "on_each_pair's_order": {"agree": 7, "disagree": 0, "too_close_to_tell": 3}}, "doubts": ["Some of these results are doubtful; see the notes after them."], "notes_on_the_results": {"doubts": ["With 6, 7, 8 in the cell, atoms of the slab move by up to 1.4 Å, which the listed structures don't show. So those energies include a lifting of atoms or a rebuilding of the face, which wasn't searched for itself. They can lie several eV a cell above the lowest, so no further copy's energy is listed between such a row and the next."]}, "run_times": ["a search for a fragment's layers with the learned potential PET-MAD (184 atoms): 5,664 s on 16 vCPUs (AMD EPYC).", "anneals by molecular dynamics, and relaxations with a learned potential, and not DFT, 8 runs (86 to 184 atoms): 107 to 148 s each on one shared H100.", "relaxations with a learned potential, and not DFT, 8 runs (86 to 184 atoms): 1 to 5 s each on one shared H100.", "rev-vdW-DF2 relaxation of a slab in our DFT code, 35 runs (72 to 184 atoms): 31 to 791 s each on 16 vCPUs (AMD EPYC, Intel Xeon).", "rev-vdW-DF2 single point on a slab in our DFT code, with a search for lower electronic states, 10 runs (72 to 184 atoms): 15 to 1,051 s each on 16 vCPUs (AMD EPYC, Intel Xeon).", "r²SCAN+rVV10 single point on a slab in our DFT code, with a search for lower electronic states, 9 runs (72 to 184 atoms): 108 to 288 s each on 16 vCPUs (AMD EPYC, Intel Xeon).", "optB88-vdW single point on a slab in our DFT code, with a search for lower electronic states, 9 runs (72 to 184 atoms): 43 to 151 s each on 16 vCPUs (AMD EPYC, Intel Xeon).", "RPBE single point on a slab in our DFT code, with a search for lower electronic states, 9 runs (72 to 184 atoms): 35 to 154 s each on 16 vCPUs (AMD EPYC, Intel Xeon)."]}